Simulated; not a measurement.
{"formula": "K2GdCl5", "space_group": "Pnma", "property": "magnetic ground state among collinear orders", "method": {"name": "r²SCAN+rVV10", "program": "dft", "known_error": "On compounds whose moments are Gd's in our tests, it told rightly whether a magnet has a net moment or is an antiferromagnet in 74 of 88, and gave a net moment to 14 of the 68 antiferromagnets. Its competing phases and elements may have used any of our builds. Put on one zero, their energies agreed within 0.13 meV per atom in nine of ten, but about one magnetic run in fifty ended in another state."}, "notes": ["The moments are spins alone, and a site's is that within a sphere whose radius is about 0.4 of its atom's shortest bond.", "The gap of a halide in r²SCAN+rVV10 is typically 25 to 35% too narrow, by our tests."], "caution": "Some of these results are doubtful; see the notes after them.", "structure": {"cell": {"a": 12.466, "b": 8.58, "c": 7.841}, "sites": [["K", "8d", 0.1711, 0.0064, 0.0586], ["Gd", "4c", 0.006, 0.25, 0.5768], ["Cl", "4c", 0.0077, 0.25, 0.9251], ["Cl", "4c", 0.1821, 0.25, 0.3774], ["Cl", "4c", 0.295, 0.25, 0.8406], ["Cl", "8d", 0.0746, 0.5444, 0.6686]], "relaxed_in": "r²SCAN+rVV10", "starting_structure": "a calculated one from the Materials Project"}, "values": {"magnetic_order": "ferromagnetic", "kind_of_order_is_decided_in_this_method": false, "net_moment_μB_per_formula_unit": 7.0, "magnetisation_T": 0.39, "site_moments_μB": {"Gd": 6.96}, "list_of_orders": [{"order": "parallel spins", "energy_meV_per_magnetic_atom": 0}, {"order": "spins opposed in none of the Gd–Gd pairs at 4.46 Å and half at 6.80 Å", "energy_meV_per_magnetic_atom": 0.0}, {"order": "spins opposed in none of the Gd–Gd pairs at 4.46 Å and all at 6.80 Å", "energy_meV_per_magnetic_atom": 0.0}, {"order": "spins opposed in half of the Gd–Gd pairs at 4.46 Å and none at 6.80 Å", "energy_meV_per_magnetic_atom": 0.1}, {"order": "spins opposed in all of the Gd–Gd pairs at 4.46 Å and none at 6.80 Å", "energy_meV_per_magnetic_atom": 0.2}]}, "ground_state": {"method": "r²SCAN+rVV10", "program": "dft", "energy_above_hull_meV_per_atom": 0}, "notes_on_the_results": {"notes": ["By their coarse meshes of k-points, the list's energies can be several meV off.", "The lowest orders that were compared lie within 1 meV per magnetic atom of each other, so in this method the crystal would order only below about 10 K, if at all, unless other pairs of spins couple more strongly.", "The magnetic order is undecided, since the lowest states are too close to rank with confidence. One of them has opposed spins and no net moment, and the values are for another.", "This is the lowest state found from nine collinear starts. The list's distances and energies, per Gd, are from rougher runs with fewer k-points, on the structure relaxed from parallel spins. The list leaves out further states, from +0.1 up."]}}